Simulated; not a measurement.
{"formula": "PdAl6Si2", "space_group": "P-62m", "property": "electric field gradients and quadrupole couplings", "method": {"name": "r²SCAN", "program": "our DFT code", "known_error": "In our tests on 74 crystals, 83 quadrupole couplings of various elements lay typically 10% from the measured ones, and within 25% four times in five, though small ones can be far off."}, "notes": ["The gradients are for atoms at rest. Vzz is the tensor's principal value of largest size. A coupling is the size of eQVzz/h, for the isotope's tabulated quadrupole moment Q (Stone, IAEA, INDC(NDS)-0833, 2021). A site's number counts its element's sites in the structure's order.", "The gradient at Pd is what is left of large parts that cancel. In our repeats of gradients over 0.3 × 10²¹ V/m² that passed our other checks, our DFT code's and VASP's sizes differed by over a quarter at 3 of 36 sites of Pd and 12 of 55 of Pt."], "caution": "Some of these results are doubtful; see the notes after them.", "structure": {"cell": {"a": 6.64, "c": 3.77}, "sites": [["Pd", "1a", 0, 0, 0], ["Al", "3f", 0.3935, 0, 0], ["Al", "3g", 0.741, 0, 0.5], ["Si", "2d", "1/3", "2/3", 0.5]], "relaxed_in": "r²SCAN", "starting_structure": "a calculated one from the Alexandria database"}, "values": {"sites": {"Pd": {"Vzz_1e21_V_per_m2": 3.96, "asymmetry": 0.0, "isotope": "105Pd", "quadrupole_coupling_size_MHz": 63.2, "highest_NQR_line_MHz": 19.0}, "Al1": {"Vzz_1e21_V_per_m2": -2.05, "asymmetry": 0.65, "Vzz_axis": "at right angles to c (towards a neighbouring Pd)", "isotope": "27Al", "quadrupole_coupling_size_MHz": 7.27, "highest_NQR_line_MHz": 2.04}, "Al2": {"Vzz_1e21_V_per_m2": 0.52, "asymmetry": 0.31, "Vzz_axis": "at right angles to c", "isotope": "27Al", "quadrupole_coupling_size_MHz": 1.83, "highest_NQR_line_MHz": 0.539}, "Si": {"Vzz_1e21_V_per_m2": 1.18, "asymmetry": 0.0}}}, "ground_state": {"method": "r²SCAN", "program": "our DFT code", "energy_above_hull_meV_per_atom": 92, "magnetic_order": "none"}, "notes_on_the_results": {"notes": ["By Löwdin's projections, Al1's p orbital along the axis of Vzz holds 0.71 electrons, and the two across it 0.56 each on average; Al2's p orbital along the axis of Vzz holds 0.64 electrons, and the two across it 0.73 each on average. These counts move charge from anions to cations, so they compare only between sites with like neighbours, and to about 0.03 electron. In our tests an imbalance of under 0.2 electron followed the gradient poorly.", "At Pd and Si, a coarser mesh of k-points may change the gradient by up to a quarter, or by 0.04 × 10²¹ V/m² where it is small."]}, "run_times": {"this_property": ["Our DFT code, r²SCAN single point with electric field gradients (9 atoms, 3,234 k-points): 10 s on 16 vCPUs (AMD EPYC).", "Our DFT code, r²SCAN single point with electric field gradients (9 atoms, 1,700 k-points): 20 s on 4 vCPUs (AMD EPYC).", "Our DFT code, r²SCAN single point (9 atoms, 832 k-points): 17 s on 4 vCPUs (AMD EPYC).", "Together these used 5.1 vCPU-minutes."]}}